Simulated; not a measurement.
{"material": "amorphous SiO₂/largely crystalline HfO₂ with an oxide layer of 75% Ta and 25% Cs", "family": "dipole layers between amorphous silica and largely crystalline hafnia", "design": {"dopant": "Ta", "codopant": "Cs", "share": 25}, "added_cations_1e14_per_cm2": {"Cs": 1.81, "Ta": 5.44}, "method": "Learned potentials made this structure. NEP89 quenched the two films, and PET-MAD relaxed them, and then, with every mass set to 25 u, melted the middle of the stack at 5000 K, held it at 3200 K for 4.5 ps, cooled it to 1400 K in 9 ps and then to 100 K, and relaxed it. r²SCAN at 500 eV (PAW, Γ point, dipole correction) then relaxed it for up to 12 steps, towards 0.12 eV/Å. Atoms tagged 0 stayed where the potentials put them, and those tagged 2 moved as one body. The undoped stacks' and crystalline oxides' values were calculated beforehand in the DFT code, with the same PAW files. A threshold shift is the vacuum step of a blank, which is the same stack with a layer of HfO₂, less this stack's.", "check_against_measurements": "This method missed its check: for six elements, differences between mean shifts were 0.32 V off, where 0.25 was allowed and predicting no change gives 0.44. That supports a large change's direction, and not its size. The other quantities are unchecked. No measured shift was compared for Cs.", "limits": "There is no silicon channel, gate metal or fixed charge, and the layer was put at the interface by hand. The potentials have no explicit long-range electrostatics. PET-MAD's energies favour large dipoles more than r²SCAN's do, so it probably exaggerates differences between layers. The slab's free faces can set its gap. The melt's height is fixed by an assumed volume for each oxide, which the added thickness mostly repeats.", "note": "This is one small glass. Its step scatters from glass to glass by 0.6 to 1.2 V, depending on the layer, so only the mean of many is a prediction. A state's shares are as the DFT code divides it among the atoms, and another division would give other shares.", "zero_of_the_shifts": "The blank only adds HfO₂ to HfO₂, which should shift nothing, yet its vacuum step lies 0.26 ± 0.05 V from that of the stack with no layer, for an unknown cause. So the zero of these shifts is unsure by about that much, and those from the blank were mostly more negative than the measured ones.", "threshold_shift_of_all_cells_V": {"mean": -0.837, "standard_error": 0.093, "cells": 128, "mean_from_the_stack_with_no_layer": -0.572}, "r2SCAN": {"vacuum_step_hafnia_less_silica_eV": -0.828, "slab_gap_eV": 3.746, "highest_filled_state_shares": {"Si": 0.0, "O": 0.95, "Hf": 0.04, "Ta": 0.0, "Cs": 0.0}, "lowest_empty_state_shares": {"Si": 0.01, "O": 0.34, "Hf": 0.07, "Ta": 0.58, "Cs": 0.0}, "threshold_shift_V": -1.038, "largest_force_left_eV_per_angstrom": 0.08, "dopants": {"Cs": {"effective_coordination_number": 8.5, "oxygen_bond_angstrom": 3.07, "share_of_its_oxygens_on_Si": 0.44, "share_of_its_oxygens_on_Hf": 0.5}, "Ta": {"effective_coordination_number": 4.95, "oxygen_bond_angstrom": 1.94, "share_of_its_oxygens_on_Si": 0.31, "share_of_its_oxygens_on_Hf": 0.62}}, "Si_O_Si_bridges": 42, "oxygens_on_one_Si": 12, "O_O_bonds": 0}, "structure_from_the_learned_potentials": {"cell_angstrom": [10.5, 10.5, 30.0], "elements": "Si O O O O Si O Si O O O O O O O O Si O O O O Si Si O Si Si Si Si O O O O O O O O O Si O O O Si Si O O O Si O Si Si Si Si O O Si O O O O O O O Si Si O O Si Si O Si O O O O O O O Hf O O O O O O Hf Hf Hf Hf Hf Hf Hf O O Hf Hf Hf Hf Hf Hf Hf Hf Hf Hf O O O O O Hf O O O Hf O O Hf O O O O O O O O O O O O O Hf O O Hf O O O O O Hf O O O O O O O O Ta O O Ta O O Ta O O O Cs O O O O O Ta Ta Ta O Cs", "tags": "000001100110010111111111100010001000000110111110011101001001010011111110221112121112121112222121111112212212211121221112221222122211222211122112111111111111111111111111", "positions_angstrom": [[9.438, 1.567, 7.378], [3.667, 6.087, 7.537], [10.252, 8.343, 5.757], [7.912, 2.169, 7.531], [0.241, 3.894, 8.659], [0.511, 8.852, 11.617], [3.49, 0.09, 13.76], [0.986, 3.529, 7.286], [6.335, 0.138, 7.292], [10.127, 6.68, 14.934], [1.703, 8.119, 14.489], [3.45, 8.221, 9.06], [4.907, 9.695, 5.4], [1.21, 2.293, 10.706], [9.073, 8.654, 8.257], [8.144, 3.944, 9.634], [6.19, 2.887, 14.177], [2.689, 5.641, 14.323], [7.748, 3.116, 13.745], [2.028, 8.262, 11.895], [2.935, 2.869, 14.568], [6.29, 7.634, 11.022], [8.484, 2.01, 12.82], [0.873, 4.283, 15.416], [9.602, 4.69, 9.518], [6.342, 1.71, 7.647], [2.511, 9.424, 8.47], [1.383, 8.343, 5.961], [9.216, 2.625, 18.405], [2.467, 2.821, 7.408], [5.47, 8.047, 7.341], [5.261, 2.635, 6.831], [7.672, 1.988, 11.398], [9.355, 0.16, 6.597], [1.267, 4.969, 6.611], [10.402, 2.577, 6.522], [9.43, 6.233, 8.997], [3.481, 10.419, 5.812], [10.253, 1.352, 8.772], [1.921, 10.464, 9.52], [5.464, 6.976, 9.707], [2.72, 5.62, 6.291], [0.102, 8.164, 14.444], [3.954, 5.897, 12.074], [6.143, 2.1, 9.237], [5.808, 8.97, 11.924], [0.51, 3.368, 11.714], [7.583, 8.795, 6.012], [6.082, 9.27, 6.477], [2.018, 4.149, 14.251], [5.378, 5.087, 12.143], [9.121, 7.712, 9.546], [2.229, 6.995, 5.527], [0.179, 10.432, 11.262], [9.071, 9.065, 6.668], [2.196, 9.582, 5.242], [9.975, 2.512, 12.582], [1.453, 8.596, 7.567], [3.56, 4.339, 5.624], [7.789, 7.928, 10.439], [3.37, 10.364, 7.452], [10.46, 8.036, 10.362], [4.518, 7.212, 8.35], [3.714, 2.834, 6.311], [8.626, 0.645, 13.726], [6.209, 2.956, 15.798], [9.542, 0.344, 15.063], [6.963, 3.016, 10.313], [0.54, 0.899, 14.876], [0.706, 0.899, 10.04], [1.536, 4.054, 12.719], [3.457, 1.497, 5.381], [0.286, 9.815, 22.732], [3.79, 2.041, 22.94], [8.83, 0.959, 16.401], [8.383, 9.374, 18.645], [5.508, 5.856, 20.851], [7.289, 0.568, 24.32], [0.906, 3.659, 18.923], [7.285, 9.814, 22.733], [2.298, 2.027, 17.086], [3.762, 6.123, 19.116], [2.079, 3.338, 21.158], [5.537, 6.975, 24.751], [7.317, 4.867, 20.578], [3.788, 0.567, 24.319], [7.671, 3.115, 17.23], [7.243, 9.893, 20.538], [0.427, 9.95, 20.614], [2.037, 8.406, 23.216], [9.038, 3.159, 23.236], [9.036, 4.533, 24.705], [2.039, 1.718, 24.756], [5.332, 7.377, 19.405], [5.538, 8.405, 23.216], [2.124, 2.108, 19.015], [2.406, 1.092, 15.396], [5.525, 2.14, 19.502], [2.038, 7.246, 19.291], [3.707, 4.729, 20.662], [3.842, 10.043, 20.562], [7.287, 5.825, 24.33], [3.787, 5.826, 24.33], [5.057, 7.687, 17.214], [9.037, 6.974, 24.751], [5.536, 9.78, 24.683], [5.966, 9.397, 18.88], [2.035, 4.533, 24.705], [5.539, 3.157, 23.237], [0.324, 8.376, 19.268], [9.298, 6.997, 17.398], [2.096, 0.645, 20.623], [0.287, 5.824, 24.329], [5.655, 3.396, 21.108], [3.786, 4.565, 22.751], [0.288, 0.568, 24.319], [9.4, 5.902, 20.11], [6.434, 6.354, 12.069], [5.475, 8.574, 21.103], [0.286, 4.566, 22.749], [5.537, 4.533, 24.704], [7.288, 4.567, 22.75], [8.96, 0.594, 20.421], [0.288, 2.043, 22.94], [9.04, 9.778, 24.684], [2.036, 6.974, 24.749], [3.845, 3.316, 19.205], [3.788, 7.289, 22.934], [0.286, 7.288, 22.932], [9.038, 8.404, 23.216], [1.28, 6.236, 17.643], [7.229, 6.75, 19.267], [2.039, 3.157, 23.236], [9.038, 1.717, 24.758], [7.287, 7.288, 22.933], [7.29, 2.043, 22.941], [8.937, 3.581, 21.116], [0.452, 0.541, 18.74], [0.273, 4.422, 20.608], [5.54, 1.718, 24.758], [2.039, 9.78, 24.684], [1.834, 5.857, 20.69], [8.88, 8.564, 21.052], [3.783, 9.814, 22.731], [5.789, 1.391, 13.6], [5.686, 9.828, 15.497], [3.187, 10.012, 16.481], [5.171, 10.009, 13.643], [2.072, 8.641, 21.078], [6.728, 3.942, 18.792], [9.008, 7.569, 19.109], [4.08, 0.777, 18.851], [9.723, 9.231, 15.316], [4.789, 9.507, 17.268], [10.255, 4.61, 11.0], [3.531, 8.69, 19.013], [7.016, 1.349, 18.376], [7.122, 6.938, 15.12], [4.422, 8.068, 13.897], [5.434, 4.227, 13.559], [10.128, 8.463, 12.921], [5.848, 3.992, 11.02], [8.85, 4.581, 16.594], [10.438, 5.6, 16.46], [9.106, 0.8, 18.423], [2.976, 7.201, 13.234], [5.657, 0.689, 20.903], [4.074, 4.794, 16.685]]}, "structure_after_r2SCAN": {"cell_angstrom": [10.5, 10.5, 30.0], "elements": "Si O O O O Si O Si O O O O O O O O Si O O O O Si Si O Si Si Si Si O O O O O O O O O Si O O O Si Si O O O Si O Si Si Si Si O O Si O O O O O O O Si Si O O Si Si O Si O O O O O O O Hf O O O O O O Hf Hf Hf Hf Hf Hf Hf O O Hf Hf Hf Hf Hf Hf Hf Hf Hf Hf O O O O O Hf O O O Hf O O Hf O O O O O O O O O O O O O Hf O O Hf O O O O O Hf O O O O O O O O Ta O O Ta O O Ta O O O Cs O O O O O Ta Ta Ta O Cs", "tags": "000001100110010111111111100010001000000110111110011101001001010011111110221112121112121112222121111112212212211121221112221222122211222211122112111111111111111111111111", "positions_angstrom": [[9.438, 1.567, 7.378], [3.667, 6.087, 7.537], [10.252, 8.343, 5.757], [7.912, 2.169, 7.531], [0.241, 3.894, 8.659], [0.519, 8.832, 11.557], [3.416, -0.011, 13.526], [0.986, 3.529, 7.286], [6.335, 0.138, 7.292], [9.987, 6.489, 14.7], [1.592, 7.947, 14.398], [3.45, 8.221, 9.06], [4.907, 9.695, 5.4], [1.177, 2.283, 10.686], [9.073, 8.654, 8.257], [8.08, 3.978, 9.494], [6.105, 2.773, 14.017], [2.732, 5.537, 14.236], [7.687, 3.006, 13.676], [2.028, 8.255, 11.838], [2.881, 2.742, 14.312], [6.306, 7.574, 10.979], [8.489, 1.968, 12.73], [0.817, 4.133, 15.171], [9.557, 4.682, 9.47], [6.342, 1.71, 7.647], [2.511, 9.424, 8.47], [1.383, 8.343, 5.961], [9.047, 2.353, 18.266], [2.467, 2.821, 7.408], [5.47, 8.047, 7.341], [5.261, 2.635, 6.831], [7.757, 2.027, 11.273], [9.355, 0.16, 6.597], [1.267, 4.969, 6.611], [10.402, 2.577, 6.522], [9.43, 6.233, 8.997], [3.481, 10.419, 5.812], [10.253, 1.352, 8.772], [1.928, 10.469, 9.514], [5.478, 6.936, 9.672], [2.72, 5.62, 6.291], [-0.01, 7.989, 14.307], [3.93, 5.853, 11.957], [6.121, 2.066, 9.225], [5.796, 8.906, 11.838], [0.457, 3.357, 11.667], [7.583, 8.795, 6.012], [6.082, 9.27, 6.477], [2.02, 4.074, 14.07], [5.345, 5.049, 12.056], [9.137, 7.707, 9.532], [2.229, 6.995, 5.527], [0.175, 10.417, 11.247], [9.071, 9.065, 6.668], [2.196, 9.582, 5.242], [9.991, 2.506, 12.626], [1.453, 8.596, 7.567], [3.56, 4.339, 5.624], [7.814, 7.885, 10.438], [3.37, 10.364, 7.452], [10.511, 8.053, 10.266], [4.518, 7.212, 8.35], [3.714, 2.834, 6.311], [8.562, 0.526, 13.516], [6.052, 2.735, 15.632], [9.441, 0.174, 14.861], [6.964, 3.028, 10.235], [0.445, 0.7, 14.679], [0.701, 0.885, 10.031], [1.542, 4.13, 12.536], [3.457, 1.497, 5.381], [0.08, 9.54, 22.449], [3.584, 1.766, 22.658], [8.701, 0.826, 16.167], [8.221, 9.124, 18.353], [5.336, 5.603, 20.574], [7.083, 0.294, 24.038], [0.732, 3.449, 18.609], [7.079, 9.54, 22.451], [2.216, 1.875, 16.823], [3.578, 5.899, 18.886], [1.866, 3.077, 20.859], [5.331, 6.701, 24.469], [7.136, 4.613, 20.304], [3.582, 0.292, 24.037], [7.59, 2.845, 16.984], [7.056, 9.655, 20.276], [0.317, 9.725, 20.348], [1.831, 8.131, 22.934], [8.832, 2.884, 22.954], [8.83, 4.258, 24.423], [1.832, 1.444, 24.473], [5.168, 7.132, 19.125], [5.332, 8.131, 22.934], [1.938, 1.902, 18.738], [2.308, 0.956, 15.133], [5.373, 1.899, 19.225], [1.862, 7.02, 19.043], [3.522, 4.485, 20.395], [3.695, 9.792, 20.303], [7.08, 5.55, 24.048], [3.581, 5.551, 24.048], [4.863, 7.532, 16.961], [8.83, 6.7, 24.469], [5.33, 9.505, 24.401], [5.804, 9.142, 18.667], [1.829, 4.258, 24.422], [5.332, 2.883, 22.954], [0.122, 8.115, 19.066], [9.16, 6.75, 17.158], [1.966, 0.411, 20.336], [0.081, 5.55, 24.047], [5.463, 3.142, 20.83], [3.579, 4.291, 22.468], [0.082, 0.294, 24.037], [9.184, 5.632, 19.86], [6.428, 6.295, 12.024], [5.272, 8.313, 20.835], [0.08, 4.292, 22.467], [5.331, 4.259, 24.422], [7.082, 4.293, 22.468], [8.858, 0.268, 20.179], [0.082, 1.769, 22.658], [8.834, 9.503, 24.402], [1.83, 6.7, 24.467], [3.673, 3.058, 18.956], [3.581, 7.014, 22.652], [0.08, 7.014, 22.65], [8.832, 8.13, 22.934], [1.153, 6.05, 17.384], [7.032, 6.457, 18.919], [1.833, 2.883, 22.954], [8.832, 1.443, 24.476], [7.081, 7.014, 22.651], [7.083, 1.768, 22.659], [8.741, 3.307, 20.842], [0.323, 0.293, 18.449], [0.068, 4.164, 20.326], [5.334, 1.443, 24.476], [1.832, 9.506, 24.402], [1.625, 5.601, 20.408], [8.572, 8.232, 20.767], [3.576, 9.539, 22.449], [5.717, 1.314, 13.367], [5.563, 9.795, 15.348], [3.012, 9.842, 16.202], [5.116, 9.947, 13.487], [1.908, 8.396, 20.811], [6.579, 3.66, 18.525], [8.801, 7.317, 18.868], [3.972, 0.501, 18.518], [9.588, 9.064, 15.16], [4.576, 9.359, 17.064], [10.106, 4.548, 10.982], [3.333, 8.484, 18.744], [6.882, 1.055, 18.157], [7.0, 6.826, 15.02], [4.37, 7.993, 13.801], [5.392, 4.152, 13.448], [10.078, 8.367, 12.787], [5.837, 3.977, 10.93], [8.771, 4.298, 16.375], [10.321, 5.385, 16.224], [8.963, 0.529, 18.193], [2.932, 7.126, 13.152], [5.471, 0.455, 20.642], [4.023, 4.582, 16.51]]}, "run_times": ["melt and quench of 2 cells with the learned potential PET-MAD, 64 runs (168 atoms): 2,110 to 6,771 s each on 4 vCPUs (AMD EPYC, Intel Xeon).", "r²SCAN relaxation, 128 runs (168 atoms): 144 to 1,174 s each on 16 vCPUs (AMD EPYC, Intel Xeon).", "HSE06 single point, 4 runs (168 atoms): 467 to 1,101 s each on 16 vCPUs (AMD EPYC)."]}